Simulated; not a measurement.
{"formula": "In2Ga6Sn", "space_group": "P-3m1", "property": "optical response and colour of a metal", "method": {"name": "r²SCAN", "program": "dft", "known_error": "In our tests on 21 metals, its reflectance near 633 nm missed the measured one by 4 percentage points in the median, but by 19 to 28 in copper, TiN and AuAl₂, and in an earlier test by 38 in VN."}, "notes": ["The spectrum is that of independent particles, without local fields or spin–orbit coupling. The free electrons' damping isn't calculated, but taken as 0.1 eV. The transitions between bands are smeared by 0.1 eV, and their lifetimes, which would smooth peaks and dips, are left out.", "A reflectance is a flat surface's at normal incidence, and the colour is that of its mirror reflection in daylight. They and ε are means over polarisations. The film is free-standing and has that mean ε, and the sunlight is AM1.5G. The sphere is far smaller than the wavelength, and a value for a range is a mean over photon energy.", "The lowest plasmon is taken as the first energy at which ε₁ rises through zero with an ε₂ under 2, or under 5 if that zero is sharp. The strongest peak of energy loss can lie far higher. Over 8 eV ε₁ often grazes zero, so the plasmon can be many eV wide, and another zero could have counted. Its energy hasn't been tested against measurement.", "The remaining notes are on the crystal's structure and ground state.", "r²SCAN puts grey tin, the reference for Sn, about 0.1 eV per atom too far below white tin, the metal (against the real difference in Mehl et al., arXiv:2010.07168). So a metal's formation energy can be about 0.1 eV too high for each Sn atom, as our fit to measured intermetallics also finds, with a wide scatter. That changes its energy above the hull only where elemental Sn is a competing phase."], "values": {"unscreened_plasma_energy_of_free_electrons_eV": 6.73, "least_unscreened_plasma_energy_over_polarisations_eV": 6.17, "polarisation_of_plasmon_and_onset": "across c", "lowest_plasmon_eV": 12.8, "interband_onset_eV": null, "reflectance_percent": {"450 nm": 86, "550 nm": 86, "633 nm": 87, "650 nm": 86}, "permittivity_at_633_nm": {"ε1": -46, "ε2": 29}, "interband_ε2": {"0.5 eV": 215, "0.75 eV": 160, "1 eV": 114, "1.25 eV": 75, "1.5 eV": 55, "2 eV": 27, "3 eV": 8.7, "5 eV": 1.8}, "plasmonic_quality_−ε1/ε2_at_633_nm": 1.6, "colour_CIELAB": {"L*": 95, "a*": 0, "b*": 0, "C*": 0}, "sunlight_absorbed_by_an_opaque_piece_percent": 14, "daylight_through_a_10_nm_film_percent": 10, "width_of_hyperbolic_range_eV": 0.0, "absorption_of_a_small_sphere_in_water_um2_per_um3": {"400 to 700 nm": 4.1, "700 to 1350 nm": 1.2}, "mean_interband_ε2_from_800_to_2500_nm": 117}, "structure": {"cell": {"a": 6.097, "c": 6.012}, "sites": [["In", "2d", "1/3", "2/3", 0.1386], ["Ga", "6i", 0.1856, 0.8144, 0.6529], ["Sn", "1a", 0, 0, 0]], "relaxed_in": "r²SCAN", "starting_structure": "a calculated one from the Alexandria database"}, "ground_state": {"method": "r²SCAN", "program": "dft", "energy_above_hull_meV_per_atom": 110, "magnetic_order": "none"}, "notes_on_the_results": {"notes": ["The free electrons' plasma energy is 6.73 eV (7.0 across c and 6.2 along c). The plasmon is given for light polarised across c, where the crystal conducts best. With the transitions between bands, the lowest plasmon lies at 12.80 eV, where that polarisation's ε₁ rises through zero and ε₂, with the free electrons' part, is 0.11.", "For light polarised across c, the ε₂ of the transitions between bands is already over 1 at 0.3 eV, the lowest energy that is looked at, so no onset is given. A clear window, in which it stays under 1 just above the plasmon, is looked for only where the plasmon lies under 5 eV.", "At 633 nm, depending on the polarisation, it reflects 88% across c and 83% along c, a contrast of 6 points by the unrounded values.", "The absorption of a small sphere of it in water has no strong, clear peak between 0.5 and 5 eV, but rises to 47 μm² per μm³ by 5 eV. The sphere's plasmon needs ε₁ near −3.5 and a small ε₂."]}, "run_times": {"this_property": ["r²SCAN single point with independent-particle optics (9 atoms, 336 k-points, 118 bands, k·p interpolation between the k-points): 85 s on 4 vCPUs (AMD EPYC)."]}}